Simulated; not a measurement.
{"formula": "Nb9MoO25", "space_group": "C2", "property": "band gap", "method": {"name": "HSE06, without phonons or spin–orbit coupling", "program": "dft", "known_error": "We have no test on such magnets, and in our tests on 44 magnetic insulators of 3d metals HSE06 missed the measured gap by 0.7 eV on average."}, "notes": ["The least direct gap is taken within one spin.", "An atomic sphere holds only a third to three quarters of a 4d or 5d ion's spin.", "Coordinates of k are in the reciprocal axes of the conventional cell.", "The remaining notes are on the crystal's structure and ground state.", "r²SCAN+U can choose the wrong magnetic order, or give one to a crystal that really has none."], "caution": "Some of these results are doubtful; see the notes after them.", "structure": {"cell": {"a": 22.481, "b": 3.821, "c": 15.897, "beta": 135}, "sites": [["Nb", "2a", 0, 0, 0], ["Nb", "4c", 0.0971, 0.9725, 0.3181], ["Nb", "4c", 0.124, 0.9639, 0.807], ["Nb", "4c", 0.183, 0.476, 0.559], ["Nb", "4c", 0.2209, 0.9678, 0.1238], ["Mo", "2b", 0, 0.2199, 0.5], ["O", "2a", 0, 0.479, 0], ["O", "4c", 0.0154, 0.9693, 0.7365], ["O", "4c", 0.0498, 0.9753, 0.1672], ["O", "4c", 0.0568, 0.4707, 0.4827], ["O", "4c", 0.074, 0.9693, 0.6308], ["O", "4c", 0.1112, 0.472, 0.3634], ["O", "4c", 0.1173, 0.9722, 0.0675], ["O", "4c", 0.1484, 0.4675, 0.8072], ["O", "4c", 0.1588, 0.9724, 0.5104], ["O", "4c", 0.1768, 0.9683, 0.9636], ["O", "4c", 0.2132, 0.9711, 0.39], ["O", "4c", 0.2211, 0.4701, 0.7057], ["O", "4c", 0.2478, 0.9681, 0.859]], "relaxed_in": "r²SCAN+U (U = 2.7 eV on Mo)", "starting_structure": "a guess, made by putting other elements into another crystal's structure, and relaxing or resizing it with learned potentials"}, "values": {"band_gap_eV": 0.1, "gap_type": "indirect", "valence_top_at": "zone-boundary point k = (1, 0, −1)", "conduction_bottom_at": "Γ", "least_direct_gap_eV": 0.14, "least_direct_gap_at": "Γ", "sizes_of_the_largest_moments_within_atomic_spheres_μB": {"Nb": 0.17}}, "ground_state": {"method": "r²SCAN+U", "program": "dft", "energy_above_hull_meV_per_atom": 15, "band_gap_eV": 0.0, "magnetic_order": "ferromagnetic"}, "notes_on_the_results": {"notes": ["Both edges belong to the majority spin.", "HSE06 can hold up moments and open a false gap in a compound of a 4d or 5d metal that is really a metal, as many ruthenates and molybdates are.", "The remaining notes are on the crystal's structure and ground state.", "The ground state's Fermi level lies about 0.2 eV above a gap of about 2.7 eV, with 1 electron between them for every 35 atoms. A functional without exact exchange, or a high symmetry, can spread out a carrier that the real crystal traps.", "The crystal comes out as a metal with its U, which suits insulators: a U favours moments, and an order of charges or orbitals that would open a gap can be missed."]}, "run_times": {"this_property": ["HSE06 single point with band energies, 2 runs (35 atoms, 48 k-points, spin-polarised): 3.8 min (bands at 5 k-points) and 4.2 min (bands at 11 k-points) on 32 vCPUs (AMD EPYC).", "PBEsol+U single point, 2 runs (35 atoms, 5 k-points, spin-polarised): 20 s each on 4 vCPUs (AMD EPYC).", "PBEsol+U search for the lowest filling of the orbitals (35 atoms, 5 k-points, spin-polarised, light settings): 45 s on 4 vCPUs (AMD EPYC).", "HSE06 single point with band energies, unfinished (35 atoms, 48 k-points, bands at 11 k-points, spin-polarised): 10 h on 32 vCPUs (AMD EPYC).", "Together these used 324 vCPU-hours."]}}